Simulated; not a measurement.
{"formula": "C9H10N4O4", "space_group": "P-1", "property": "relaxed structure and formation energy", "method": {"name": "r²SCAN+rVV10", "program": "dft", "known_error": "On molecular and organic crystals with hydrogen in our tests, none with a Hubbard U, it put 14 formation energies 0.1 eV per atom below their measured enthalpies, and made volumes 5% too small, on average. Its competing phases and elements may have used any of our builds. Put on one zero, their energies agreed within 0.13 meV per atom in nine of ten, but about one magnetic run in fifty ended in another state."}, "notes": ["The hull is built from a list of measured and predicted phases of these elements, in the same method. Most of those were relaxed by a learned potential and then loosely by DFT, which in a few left the potential's cell as it was.", "The formation energy leaves out zero-point energy, which matters with so much hydrogen, and in our tests those of compounds rich in N–H bonds lay 0.06 to 0.19 eV per atom below their measured enthalpies.", "The cohesive energy is relative to free atoms, and not to free molecules.", "An organic compound can lie far above the hull and still keep, since its bonds change only over high barriers.", "The groups are judged by their atoms' distances, and leave out bonds to metals.", "A label such as C1 counts that element's sites, in the structure's order.", "The formation energy is relative to graphite, H₂ molecules, O₂ molecules and N₂ molecules.", "Our list of phases has no other structure of this formula, so none was compared."], "caution": "Some of these results are doubtful; see the notes after them.", "values": {"formation_energy_eV_per_atom": -0.091, "energy_above_hull_meV_per_atom": 462, "cohesive_energy_eV_per_atom": 4.66, "band_gap_eV": 1.92, "gap_is_direct": true, "least_direct_gap_eV": 1.92, "density_g_per_cm3": 1.59, "volume_Å3_per_atom": 9.2, "magnetic_order": "none", "covalent_groups_of_non_metals_per_formula_unit": {"C9H10N4O4": 1}, "dimensions_of_bonding": 0, "is_polar": false, "nearest_neighbours_Å": {"H–N": 1.02, "C–H": 1.08, "O–N": 1.22, "C–N": 1.29}, "neighbours": {"C1, C2, C6 and C7": "1 N at 1.29 to 1.44 Å and 2 C at 1.38 to 1.49 Å", "C3, C4 and C8": "1 H at 1.08 Å and 2 C at 1.37 to 1.42 Å (C–C–C 119 to 121°)", "C5 and C9": "3 H at 1.09 Å and 1 C at 1.48 to 1.49 Å", "H1, H2, H3, H4, H6, H7, H8, H9 and H10": "1 C at 1.08 to 1.09 Å", "H5": "1 N at 1.02 Å, facing 1 O at 1.82 Å (N–H···O 129°)", "O1, O2, O3 and O4": "1 N at 1.22 to 1.24 Å", "N1": "1 C at 1.29 Å and 1 N at 1.37 Å (C–N–N 116°)", "N2": "1 H at 1.02 Å, 1 C at 1.34 Å and 1 N at 1.37 Å (C–N–N 120°)", "N3 and N4": "2 O at 1.22 to 1.24 Å (122 to 124° apart) and 1 C at 1.44 Å"}, "lowest_mixture_of_other_formulas": [{"formula": "NH4CH2O2N", "space_group": "Ibam", "share_of_atoms": 0.509, "formation_energy_eV_per_atom": -0.731, "structure_is_from": "the Materials Project"}, {"formula": "C", "share_of_atoms": 0.269}, {"formula": "NH4HCO3", "space_group": "Pccn", "share_of_atoms": 0.185, "formation_energy_eV_per_atom": -0.965, "structure_is_from": "the Materials Project"}, {"formula": "N2", "space_group": "P4_2/mnm", "share_of_atoms": 0.037, "formation_energy_eV_per_atom": -0.047, "structure_is_from": "the Materials Project"}], "energy_above_that_mixture_meV_per_atom": 462}, "structure": {"cell": {"a": 6.946, "b": 8.082, "c": 9.933, "alpha": 67.07, "beta": 88.18, "gamma": 76}, "sites": [["C", "2i", 0.0055, 0.2594, 0.4971], ["C", "2i", 0.026, 0.3226, 0.3426], ["C", "2i", 0.1009, 0.7028, 0.7489], ["C", "2i", 0.1544, 0.8233, 0.4485], ["C", "2i", 0.2031, 0.1621, 0.9775], ["C", "2i", 0.2308, 0.228, 0.818], ["C", "2i", 0.25, 0.7893, 0.6894], ["C", "2i", 0.2786, 0.8478, 0.5391], ["C", "2i", 0.4085, 0.3013, 0.7626], ["H", "2i", 0.062, 0.1241, 1.002], ["H", "2i", 0.0829, 0.6542, 0.8654], ["H", "2i", 0.1717, 0.8696, 0.3321], ["H", "2i", 0.2123, 0.2686, 0.0174], ["H", "2i", 0.2451, 0.3305, 0.5463], ["H", "2i", 0.3255, 0.0422, 0.0368], ["H", "2i", 0.3706, 0.4338, 0.6677], ["H", "2i", 0.3977, 0.9136, 0.4951], ["H", "2i", 0.4854, 0.3204, 0.8471], ["H", "2i", 0.5124, 0.2028, 0.7276], ["O", "2i", 0.183, 0.4744, 0.1414], ["O", "2i", 0.2991, 0.4325, 0.3548], ["O", "2i", 0.3525, 0.7693, 0.9141], ["O", "2i", 0.4911, 0.0985, 0.2748], ["N", "2i", 0.0998, 0.2137, 0.7366], ["N", "2i", 0.1304, 0.2737, 0.5902], ["N", "2i", 0.1776, 0.4153, 0.2747], ["N", "2i", 0.3786, 0.8209, 0.7831]], "relaxed_in": "r²SCAN+rVV10", "before_relaxation": {"source": "a measured one from the Crystallography Open Database", "space_group": "P-1", "cell": {"a": 7.093, "b": 8.203, "c": 10.053, "alpha": 66.61, "beta": 88.82, "gamma": 77.39}, "sites": [["C", "2i", 0.0074, 0.2603, 0.4965], ["C", "2i", 0.026, 0.3217, 0.3447], ["C", "2i", 0.0997, 0.7036, 0.7464], ["C", "2i", 0.1493, 0.8226, 0.449], ["C", "2i", 0.2005, 0.162, 0.975], ["C", "2i", 0.2296, 0.2276, 0.8167], ["C", "2i", 0.2453, 0.7894, 0.6866], ["C", "2i", 0.2729, 0.8477, 0.5383], ["C", "2i", 0.4067, 0.2997, 0.7637], ["H", "2i", 0.0738, 0.1311, 0.9922], ["H", "2i", 0.0847, 0.6623, 0.8478], ["H", "2i", 0.1691, 0.8616, 0.3483], ["H", "2i", 0.2059, 0.2583, 0.0083], ["H", "2i", 0.2452, 0.3232, 0.5534], ["H", "2i", 0.3026, 0.0536, 0.0286], ["H", "2i", 0.3682, 0.4206, 0.684], ["H", "2i", 0.3767, 0.9043, 0.4997], ["H", "2i", 0.4743, 0.309, 0.8436], ["H", "2i", 0.4932, 0.2165, 0.7291], ["O", "2i", 0.1804, 0.4717, 0.1432], ["O", "2i", 0.2988, 0.4302, 0.3536], ["O", "2i", 0.3511, 0.7657, 0.9104], ["O", "2i", 0.4973, 0.0993, 0.2765], ["N", "2i", 0.1001, 0.2155, 0.7355], ["N", "2i", 0.1313, 0.2769, 0.5886], ["N", "2i", 0.1772, 0.4137, 0.2755], ["N", "2i", 0.3753, 0.8197, 0.7805]]}}, "measured": ["Measured at 120 K: a = 7.093 Å, b = 8.203 Å, c = 10.053 Å, α = 66.61°, β = 88.82° and γ = 77.39° (Wardell et al., Acta Crystallographica C, 2007; COD 2015917). The relaxed volume is 4.9% smaller. In the measured cell, the relaxed fractional coordinates put every atom but H within 0.06 Å of its measured place, and every H within 0.18 Å. A measured place of H is often rough, above all where it was found with X-rays, which hardly see H and put it too near the atom that it is bonded to."], "notes_on_the_results": {"notes": ["DFT reaches this structure both by itself and after a learned potential has taken the relaxation's first steps. No distortion of lower symmetry was looked for, except any that an order of spins or orbitals brings, so the crystal may be unstable against one.", "The strongest bonds, judged by their lengths, form separate C₉H₁₀O₄N₄ groups, and the shortest contact between those is H–H at 2.25 Å. Between atoms other than H it is O–N at 2.93 Å.", "No moments survive from a start with parallel spins.", "The band gap is direct, at Γ. The conduction bands are as low at the zone-boundary point k = (0, 0, 0.5), to within 0.01 eV. Here k is in the reciprocal axes of the conventional cell.", "In our tests on crystals of molecules, so narrow a gap in r²SCAN+rVV10 was typically 25 to 40% narrower than HSE06's, which may itself be too narrow."]}, "run_times": {"relaxation_and_ground_state": ["The learned potential PET-MAD, first guess at the structure, which DFT may not use (54 atoms): 47 s on 4 vCPUs (AMD EPYC).", "r²SCAN+rVV10 single point, 2 runs (54 atoms, 24 k-points, spin-polarised): 16 to 18 s each on 16 vCPUs.", "r²SCAN+rVV10 relaxation, 5 runs (54 atoms): from 11 s (24 k-points, 2 steps) to 28 s (24 k-points, 15 steps) on 16 vCPUs, summing to 82 s.", "r²SCAN+rVV10 single point with band energies, 2 runs (54 atoms, 24 k-points): 8 s (bands at 15 k-points) and 26 s (bands at 107 k-points) on 16 vCPUs.", "Together these used 43 vCPU-minutes."]}}